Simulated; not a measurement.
{"material": "amorphous Si₅₀K₂₈Zn₂₂ oxide", "family": "silicate glasses and oxynitrides", "design": {"base": "Si", "second": "K", "second_percent": 28, "third": "Zn", "third_percent": 22, "fourth": null, "fourth_percent": 0, "nitrogen": 0}, "nominal_atomic_percent": {"K": 11.86, "O": 57.63, "Si": 21.19, "Zn": 9.32}, "method": "One cell of this glass, which learned potentials quenched from the melt and DFT then relaxed. One cell's values scatter about the glass's. Springs kept the hot anions from pairing. So fast a quench leaves more disorder than a real glass has, and the composition may really crystallise or unmix. VASP then calculated the cells in r²SCAN+rVV10 at one k-point, without spin. A cell counts as relaxed if no force is over 0.15 eV/Å. A learned potential proposes how the ions follow a strain or a field, and directions in which it slides are pinned. That can leave one cell's modulus a fifth too high. The moduli are Voigt's averages, an upper bound. Neighbours are counted within 1.32 times the cation's usual distance to its three nearest anions, and their means are over the cations. The mean bond length averages each kind of bond's median. The formation energy is from the elements' crystals and molecules, whose runs had their own cutoff and k-meshes, with no correction. The electrons' responses are plain r²SCAN's. The spectrum is of independent electrons on a finer mesh, with the empty bands raised by HSE06's shift. Tauc's line is fitted where α is 30,000 to 200,000 per cm, and no gap is given where it ends well below the cells' lowest transitions. The index is at 633 nm, from ε∞ in a finite field, with that spectrum's dispersion.", "check_against_measurements": {"summary": "Against measurements on dense films and bulk glasses of oxides and oxynitrides, this method's mean error, and its root-mean-square error in a change, were: density 1% low and 5% (45 cases); Young's modulus 18% low and 21% (29 cases); index 1% high and 3% (34 cases); dielectric constant κ 3% low and 37% (76 cases); Tauc gap 13% low and 23% (31 cases, and 1 with no value). Over amorphous materials of all sorts, they were 1% high and 2% for 50 bond lengths, and 1% high and 13% for 53 coordination numbers. No formation energy or thermal conductivity was compared.", "properties": {"density": {"bar": "met", "least_change_taken_as_resolved": "12%"}, "Young's modulus": {"bar": "missed, with an error in a change of 21% (23% among films), against a bar of 11% and 64% for predicting no change", "least_change_taken_as_resolved": "26%"}, "refractive index": {"bar": "missed, with an error in a change of 4.1% among films, against a bar of 3.5% and 19% for predicting no change", "least_change_taken_as_resolved": "7%"}, "dielectric constant κ": {"bar": "missed, with an error in a change of 37% (45% among films), against a bar of 15% and 90% for predicting no change", "least_change_taken_as_resolved": "57%"}, "Tauc gap": {"bar": "missed, with an error in a change of 23%, against a bar of 9% and 39% for predicting no change", "least_change_taken_as_resolved": "26%"}, "mean bond length": {"bar": "missed, with an error in a change of 2.7% among films, against a bar of 2% and 22% for predicting no change", "least_change_taken_as_resolved": "4%"}, "mean coordination number": {"bar": "missed, with an error in a change of 13% (15% among films), against a bar of 10% and 69% for predicting no change", "least_change_taken_as_resolved": "17%"}}}, "atoms_in_the_cell": {"K": 12, "O": 57, "Si": 21, "Zn": 9}, "density_g_per_cm3": 2.619, "youngs_modulus_gpa": 33.766, "mean_coordination": 4.595, "mean_bond_length_angstrom": 2.157, "formation_energy_ev_per_atom": -2.572, "static_dielectric_constant": 6.536, "refractive_index": 1.515, "tauc_gap_ev": 4.556, "bulk_modulus_gpa": 23.67, "shear_modulus_gpa": 13.375, "electronic_dielectric_constant": 2.26, "hse06_gap_between_levels_at_gamma_ev": 4.836, "failures": [], "structure_from_the_learned_potential": {"cubic_cell_side_angstrom": 12.037, "positions_angstrom": {"K": [[7.339, 8.836, 11.584], [3.961, 11.283, 8.977], [7.504, 12.0, 3.139], [6.35, 3.896, 4.719], [3.86, 0.592, 2.172], [8.548, 1.109, 9.918], [1.509, 4.522, 2.76], [11.994, 10.267, 11.299], [8.86, 4.739, 0.966], [9.488, 4.771, 7.538], [8.065, 8.357, 4.384], [2.423, 4.07, 7.422]], "O": [[10.089, 7.277, 2.992], [7.074, 6.132, 3.69], [0.481, 2.187, 8.412], [0.267, 0.738, 6.245], [10.683, 9.294, 1.437], [5.825, 7.758, 1.971], [1.311, 0.986, 3.774], [3.717, 4.254, 0.66], [10.117, 2.92, 11.152], [2.918, 1.597, 9.369], [9.342, 8.648, 7.016], [10.793, 4.753, 3.499], [11.886, 3.361, 6.044], [3.437, 4.606, 10.109], [5.871, 2.258, 9.494], [4.882, 0.025, 4.496], [3.426, 9.001, 10.306], [8.852, 3.178, 5.473], [4.175, 9.961, 6.073], [9.894, 10.459, 3.739], [11.756, 8.567, 5.917], [5.191, 2.873, 6.88], [11.649, 6.819, 0.998], [8.416, 0.544, 5.775], [0.771, 2.016, 10.915], [11.94, 4.797, 8.921], [9.076, 7.335, 0.494], [1.024, 11.791, 9.41], [4.678, 9.631, 3.479], [1.579, 5.496, 11.893], [1.938, 11.089, 5.323], [7.699, 2.317, 7.683], [10.693, 1.273, 3.956], [1.648, 8.15, 0.01], [1.646, 6.753, 8.408], [3.913, 9.156, 0.915], [5.795, 0.451, 7.464], [10.129, 6.568, 5.496], [0.087, 2.198, 1.896], [2.172, 8.501, 5.152], [10.738, 9.818, 9.082], [11.044, 6.937, 7.932], [6.641, 10.253, 5.274], [0.31, 9.35, 3.455], [6.229, 10.368, 1.447], [8.256, 10.719, 8.301], [10.591, 10.956, 6.871], [5.169, 2.799, 2.356], [6.248, 5.135, 1.278], [3.849, 6.76, 11.692], [10.161, 1.847, 7.378], [1.985, 9.747, 7.571], [11.966, 7.021, 10.416], [0.363, 6.769, 4.14], [11.737, 11.588, 2.176], [2.711, 1.613, 5.956], [4.551, 5.44, 2.905]], "Si": [[0.18, 6.362, 8.924], [2.57, 9.803, 6.055], [5.127, 10.493, 4.809], [11.115, 10.172, 2.759], [6.082, 2.01, 7.916], [10.583, 7.702, 6.605], [4.923, 4.234, 1.783], [5.211, 9.281, 1.96], [1.634, 0.642, 5.339], [10.285, 7.677, 1.404], [3.268, 8.29, 11.75], [11.738, 2.087, 6.982], [0.666, 8.3, 4.621], [11.935, 1.006, 2.944], [9.668, 10.065, 7.898], [10.821, 6.246, 4.013], [3.19, 5.265, 11.53], [8.757, 1.948, 6.488], [6.007, 6.247, 2.554], [1.358, 1.314, 9.572], [0.679, 6.852, 11.837]], "Zn": [[7.204, 11.281, 6.793], [4.165, 2.911, 9.881], [0.181, 10.765, 8.028], [2.411, 8.365, 8.864], [11.406, 2.273, 0.245], [11.524, 3.387, 9.996], [10.137, 11.729, 5.183], [10.572, 3.196, 4.563], [4.562, 1.243, 5.927]]}}, "structure_relaxed_by_dft": {"cubic_cell_side_angstrom": 11.751, "positions_angstrom": {"K": [[7.633, 8.979, 10.702], [3.824, 10.943, 8.842], [7.409, 0.194, 2.952], [6.551, 3.72, 4.47], [3.646, 0.647, 1.888], [7.408, 1.089, 10.783], [1.45, 4.449, 2.617], [11.748, 10.254, 11.07], [8.737, 4.657, 1.076], [8.433, 5.014, 8.107], [7.772, 8.195, 4.216], [2.718, 4.103, 7.07]], "O": [[9.704, 7.15, 2.803], [7.159, 5.872, 3.276], [1.034, 2.188, 8.239], [0.254, 0.804, 6.116], [10.287, 9.205, 1.325], [5.736, 7.605, 1.827], [1.349, 1.085, 3.694], [3.734, 3.947, 0.444], [9.351, 2.716, 11.128], [2.642, 1.359, 10.261], [9.016, 8.385, 6.866], [10.358, 4.571, 3.321], [0.108, 3.425, 5.99], [3.293, 4.586, 9.724], [5.531, 2.284, 9.449], [4.79, 0.235, 4.287], [3.34, 8.543, 9.817], [8.799, 3.382, 5.883], [4.169, 9.718, 5.719], [9.564, 10.356, 3.676], [11.48, 8.225, 5.837], [5.353, 2.948, 6.748], [11.318, 6.737, 0.926], [8.385, 0.759, 5.946], [11.676, 1.391, 10.443], [11.213, 4.45, 9.03], [8.778, 7.21, 0.254], [1.228, 11.361, 8.976], [4.806, 9.655, 3.131], [1.57, 5.354, 11.708], [1.866, 10.806, 5.175], [7.662, 2.27, 8.026], [10.436, 1.417, 3.857], [1.668, 8.008, 0.032], [1.412, 6.192, 7.975], [3.996, 9.113, 0.624], [5.681, 0.507, 7.434], [9.712, 6.386, 5.266], [0.192, 2.242, 1.742], [2.15, 8.22, 4.849], [10.493, 9.41, 8.941], [10.559, 6.54, 7.752], [6.623, 10.262, 5.073], [0.192, 9.139, 3.362], [6.41, 10.166, 1.056], [8.005, 10.378, 8.262], [10.332, 10.651, 6.766], [5.524, 2.561, 1.892], [6.184, 5.059, 0.862], [3.848, 6.565, 11.507], [10.215, 1.988, 7.637], [2.027, 9.286, 7.297], [0.052, 6.84, 10.069], [0.251, 6.538, 3.931], [11.453, 11.41, 2.113], [2.747, 1.555, 5.94], [4.648, 5.112, 2.666]], "Si": [[11.743, 5.905, 8.698], [2.574, 9.492, 5.792], [5.116, 10.422, 4.548], [10.756, 10.02, 2.675], [6.005, 2.047, 7.933], [10.224, 7.394, 6.445], [5.044, 3.996, 1.46], [5.32, 9.175, 1.637], [1.646, 0.657, 5.247], [9.925, 7.583, 1.232], [3.265, 8.089, 11.357], [0.006, 2.189, 6.982], [0.593, 8.038, 4.463], [11.685, 1.122, 2.858], [9.416, 9.753, 7.792], [10.4, 6.079, 3.801], [3.134, 5.132, 11.208], [8.744, 2.076, 6.805], [6.012, 6.062, 2.225], [1.234, 1.122, 9.512], [0.687, 6.721, 11.539]], "Zn": [[7.119, 11.112, 6.721], [3.809, 2.773, 9.987], [0.239, 10.291, 7.784], [2.251, 7.766, 8.495], [10.857, 2.205, 0.289], [10.478, 2.819, 9.588], [9.959, 11.592, 5.138], [10.369, 3.268, 4.711], [4.618, 1.32, 5.833]]}}, "run_times": ["melt and quench on the learned potential PET-MAD-S 1.6 (with VASP's single points, to correct its pressure), 6 runs (99 to 102 atoms): 6,572 to 10,178 s each on 4 vCPUs (AMD EPYC).", "r²SCAN+rVV10 relaxation in VASP, 6 runs (99 to 102 atoms): 1,493 to 5,429 s each on 16 vCPUs (AMD EPYC, Intel Xeon).", "r²SCAN response to a field in VASP, 4 runs (99 to 102 atoms): 1,431 to 3,577 s each on 16 vCPUs (AMD EPYC, Intel Xeon).", "r²SCAN response to a field in VASP (again, by damped steps, as the Born charges had missed their sum rule) (99 atoms): 2,224 s on 16 vCPUs (Intel Xeon).", "r²SCAN+rVV10 force constants in VASP, 4 runs (99 to 102 atoms): 1,281 to 2,430 s each on 16 vCPUs (AMD EPYC, Intel Xeon).", "r²SCAN+rVV10 elastic constants in VASP, 6 runs (99 to 102 atoms): 2,686 to 4,143 s each on 16 vCPUs (AMD EPYC).", "HSE06 levels in VASP, 4 runs (99 to 102 atoms): 268 to 402 s each on 16 vCPUs (AMD EPYC, Intel Xeon).", "r²SCAN optical spectrum in VASP, 4 runs (99 to 102 atoms): 869 to 1,607 s each on 16 vCPUs (AMD EPYC)."]}